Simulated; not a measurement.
{"formula": "K2H(BH4)", "space_group": "Imm2", "property": "relaxed structure and formation energy", "method": {"name": "r²SCAN", "program": "dft", "known_error": "On compounds other than oxides and halides in our tests, it missed measured formation enthalpies by 0.06 eV per atom and volumes by 1.6% on average. Its competing phases and elements may have used any of our builds. Put on one zero, their energies agreed within 0.13 meV per atom in nine of ten, but about one magnetic run in fifty ended in another state."}, "notes": ["A learned potential took the relaxation's first steps, and DFT finished it. No distortion of lower symmetry was looked for, except any that an order of spins or orbitals brings, so the crystal may be unstable against one.", "The hull is built from a list of measured and predicted phases of these elements, in the same method. Most of those were relaxed by a learned potential and then loosely by DFT, which in a few left the potential's cell as it was.", "The formation energy leaves out zero-point energy, which matters with so much hydrogen.", "A label such as H1 counts that element's sites, in the structure's order.", "The formation energy is relative to bcc K, α-rhombohedral B and H₂ molecules.", "Our list of phases has no other structure of this formula, so none was compared.", "The gap in r²SCAN is typically 20 to 30% too narrow, by our tests."], "structure": {"cell": {"a": 4.769, "b": 7.631, "c": 6.149}, "sites": [["K", "4d", 0, 0.2272, 0], ["B", "2a", 0, 0, 0.4326], ["H", "2b", 0, 0.5, 0.3648], ["H", "4c", 0.2089, 0, 0.3159], ["H", "4d", 0, 0.1306, 0.5459]], "relaxed_in": "r²SCAN", "before_relaxation": {"source": "a calculated one from the Alexandria database", "space_group": "Imm2", "cell": {"a": 4.779, "b": 7.702, "c": 6.227}, "sites": [["K", "4d", 0, 0.2284, 0], ["B", "2a", 0, 0, 0.4276], ["H", "2b", 0, 0.5, 0.3645], ["H", "4c", 0.2097, 0, 0.3118], ["H", "4d", 0, 0.1298, 0.5405]]}}, "values": {"formation_energy_eV_per_atom": -0.361, "energy_above_hull_meV_per_atom": 54, "cohesive_energy_eV_per_atom": 2.81, "band_gap_eV": 4.28, "gap_is_direct": true, "least_direct_gap_eV": 4.28, "density_g_per_cm3": 1.4, "volume_Å3_per_atom": 13.99, "magnetic_order": "none", "dimensions_of_bonding": 3, "is_polar": true, "nearest_neighbours_Å": {"B–H": 1.22, "K–H": 2.64, "H–H": 3.03}, "neighbours": {"K": "10 H at 2.64 to 3.06 Å", "B": "4 H (2 at 1.22 and 2 at 1.23 Å)", "H1": "4 H (2 at 3.03 and 2 at 3.10 Å) and 6 K at 3.06 Å", "H2": "1 B at 1.23 Å and 4 K (2 at 2.75 and 2 at 2.79 Å)", "H3": "1 B at 1.22 Å and 3 K (2 at 2.64 and 1 at 2.89 Å)"}, "shortest_distances_of_other_pairs_Å": {"K–B": 3.18, "K–K": 3.47}, "lowest_mixture_of_other_formulas": [{"formula": "KBH4", "space_group": "P4_2/nmc", "share_of_atoms": 0.75, "formation_energy_eV_per_atom": -0.455, "structure_is_from": "the Materials Project"}, {"formula": "KH", "space_group": "Fm-3m", "share_of_atoms": 0.25, "formation_energy_eV_per_atom": -0.292, "structure_is_from": "the Materials Project"}], "energy_above_that_mixture_meV_per_atom": 54}, "notes_on_the_results": {"notes": ["No moments survive from a start with parallel spins.", "The band gap is direct, at the zone-boundary point k = (0, 0.5, 0.5). Here k is in the reciprocal axes of the conventional cell."]}, "run_times": {"relaxation_and_ground_state": ["The learned potential PET-MAD, first guess at the structure, which DFT may not use (8 atoms): 19 s on 4 vCPUs (AMD EPYC).", "r²SCAN single point (8 atoms, 75 k-points, spin-polarised): 11 s on 4 vCPUs (Intel Xeon).", "r²SCAN relaxation (8 atoms, 75 k-points, 8 steps): 17 s on 4 vCPUs (Intel Xeon).", "r²SCAN relaxation (8 atoms, 360 k-points, 2 steps): 4 s on 16 vCPUs (AMD EPYC).", "r²SCAN single point with band energies, 2 runs (8 atoms, 75 k-points): 5 s (bands at 5 k-points) and 15 s (bands at 102 k-points) on 4 vCPUs (Intel Xeon).", "Together these used 5.5 vCPU-minutes."]}}